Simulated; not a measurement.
{"formula": "Ba5Ta4O15", "space_group": "P-3m1", "property": "an insulator's band gap by Slater's half-occupation idea, a semilocal stand-in for GW", "method": {"name": "the DFT-1/2 method, starting from the crystal as relaxed in r²SCAN", "program": "VASP 6.6.1; Quantum ESPRESSO 7.5 for the free atoms' tabulated potentials", "run_in": "PBEsol-1/2", "in_general": "Ferreira, Marques and Teles's method (2008) adds to PBEsol the change in an atom's potential on losing half an electron, cut off to give the widest gap. It is self-consistent, without spin–orbit coupling. Against Tran and Blaha's measured gaps (2017), ours average 0.3 eV too wide for 32 semiconductors (at worst 1.0), and too narrow for five wide-gap oxides (0.5), seven wide-gap halides (1.0), and copper(I) oxide and halides (0.9). Quantum ESPRESSO's atomic code gives that change in the potential, and VASP the levels. Our own scripts trim the change, add it to the PAW data, choose the shells and radii, and find the band edges.", "caveats": ["Its base functional and its rule for d shells were kept here partly because the alternatives overshot measured gaps further, and this crystal may have been among those compared."]}, "values": {"band_gap_in_PBEsol-1/2_in_eV": 4.64, "excess_of_the_least_direct_gap_over_the_band_gap_in_PBEsol-1/2_in_eV": 0}, "structure": {"cell": {"a": 5.8, "c": 11.85}, "sites": [["Ba", "1a", 0, 0, 0], ["Ba", "2d", "1/3", "2/3", 0.2114], ["Ba", "2d", "1/3", "2/3", 0.5681], ["Ta", "2c", 0, 0, 0.3137], ["Ta", "2d", "1/3", "2/3", 0.8962], ["O", "3e", 0.5, 0, 0], ["O", "6i", 0.1633, 0.8367, 0.3859], ["O", "6i", 0.1689, 0.8311, 0.8093]], "relaxed_in": "r²SCAN", "starting_structure": "a measured one from the Crystallography Open Database"}, "notes_on_the_results": {"notes": ["Band gap in PBEsol-1/2, by VASP, on the structure that r²SCAN gave: 4.64 eV, direct, at A.", "In plain PBEsol, the valence top's projection on the atoms' orbitals is 98% O p. Half an electron was taken from O 2p.", "The radius was scanned on a coarser k-mesh, where plain PBEsol gives a gap of 3.16 eV. With O 2p's potential cut off at 1.24, 1.45 and 1.70 Å, the gap is 4.48, 4.63 and 4.33 eV, so 1.41 Å was taken, at the peak of a curve through those.", "With the correction, the projection is 96% O p at the valence top, and 82% Ta d and 12% O p at the conduction bottom.", "Band gap in r²SCAN itself, by our DFT code in the ground state: 3.62 eV, indirect, from A to Γ."]}, "run_times": {"this_calculation": ["VASP, PBEsol-1/2 ground state and band-edge search, with the coarser runs that choose the correction (24 atoms, 36 k-points): 21 min on 16 vCPUs (AMD EPYC)."]}}